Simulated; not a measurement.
{"formula": "BaAg2S2", "space_group": "Pnma", "property": "refractive index and optical absorption", "method": {"name": "r²SCAN by independent particles, moved to HSE06's gap, without excitons, local fields, phonons or spin–orbit coupling", "program": "dft", "known_error": "In our tests on 54 crystals with direct gaps over 1.2 eV, it missed the refractive index measured below the gap by 3% on average, while Abbe numbers were about a quarter too high, and absorption near the edge was often only half the measured."}, "notes": ["The onsets share the error of HSE06's gap. In our tests on 80 compounds of Cu or Ag, HSE06 missed the measured gap by 0.35 eV on average, and was usually too narrow.", "The remaining notes are on the crystal's structure and ground state.", "r²SCAN puts Cu's and Ag's filled d levels too high, so such a compound's gap is typically 0.6 to 1.1 eV too narrow, and can close."], "caution": "The crystal's structure or ground state is in some doubt; see the notes after the results.", "values": {"refractive_index_at_long_wavelengths": 2.62, "electronic_permittivity": 6.86, "refractive_index_at_589_nm": 2.88, "refractive_index_at_589_nm_by_polarisation": {"along a": 2.93, "along b": 2.65, "along c": 3.05}, "birefringence_at_long_wavelengths": 0.109, "birefringence_at_589_nm": 0.405, "abbe_number": null, "onset_of_direct_absorption_at_1_per_μm_eV": 1.46, "onset_above_band_gap_eV": 0.08, "onset_of_direct_absorption_at_10_per_μm_eV": 2.55, "direct_absorption_at_589_nm_per_μm": 5.9, "efficiency_of_an_ideal_solar_cell_0.5_μm_thick_by_direct_absorption_percent": 29.4}, "structure": {"cell": {"a": 10.127, "b": 4.234, "c": 10.954}, "sites": [["Ag", "4c", 0.0586, 0.25, 0.0921], ["Ag", "4c", 0.0719, 0.25, 0.5512], ["Ba", "4c", 0.2519, 0.25, 0.8109], ["S", "4c", 0.3206, 0.25, 0.5205], ["S", "4c", 0.4854, 0.25, 0.1852]], "relaxed_in": "r²SCAN", "starting_structure": "a guess, made by putting other elements into another crystal's structure, and relaxing or resizing it with learned potentials"}, "ground_state": {"method": "r²SCAN", "program": "dft", "energy_above_hull_meV_per_atom": 24, "magnetic_order": "none"}, "notes_on_the_results": {"notes": ["Every transition is moved up by 0.53 eV, which makes the least direct gap 1.38 eV, as in HSE06. That is also its band gap.", "The transition across r²SCAN's least direct gap, at Γ, is allowed: its Kane energy 2|p|²/m is 1.06 eV, as a mean over polarisations (0.00 along a, 3.2 along b and 0.00 along c).", "Some polarisation reaches 1 per μm at 1.39 eV, and at 1.75 eV all of them do, a spread of 0.36 eV. By axis, it is first reached at 1.75 eV along a, 1.39 eV along b and 1.75 eV along c.", "Up to 8 eV, the mean ε₂, smoothed by 0.1 eV, has a peak of 7.5 at 4.2 eV.", "Light of 589 nm lies above the direct gap, so the index there is the real part of a complex one, which we haven't tested and which can change fast with the wavelength. The mean index doesn't rise from 656 nm to 486, where it is 2.90 and 2.86, so it has no Abbe number.", "Sunlight (AM1.5G) offers 33.6 mA/cm² above the band gap of 1.38 eV, of which a film 500 nm thick on a mirror, with no reflection at its front, absorbs 29.5. With only the radiative loss of a perfect absorber with that gap, a film's efficiency would be 29.4%.", "The remaining notes are on the crystal's structure and ground state.", "The crystal lies 24 meV per atom above another structure of this formula, one from our own calculations in space group R-3."]}, "run_times": {"this_property": ["HSE06 single point (20 atoms, 32 k-points): 51 s on 32 vCPUs (Intel Xeon).", "r²SCAN single point with independent-particle optics (20 atoms, 84 k-points, 42-point k-mesh for the optics, 227 bands, k·p interpolation between the k-points): 3.4 min on 4 vCPUs (Intel Xeon).", "r²SCAN single point with independent-particle optics (20 atoms, 84 k-points, 1 k-point for the optics, 50 empty bands): 87 s on 4 vCPUs (Intel Xeon).", "Together these used 47 vCPU-minutes."]}}